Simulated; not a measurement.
{"material": "amorphous SiO₂/largely crystalline HfO₂ with an oxide layer of U, at 3.6×10¹⁴ cations/cm²", "family": "thinner and thicker dipole layers between amorphous silica and largely crystalline hafnia", "design": {"dopant": "U", "codopant": null, "share": 50, "cations": 4}, "added_cations_1e14_per_cm2": {"U": 3.63}, "method": "Learned potentials made this structure. NEP89 quenched the two films, and PET-MAD relaxed them, and then, with every mass set to 25 u, melted the middle of the stack at 5000 K, held it at 3200 K for 4.5 ps, cooled it to 1400 K in 9 ps and then to 100 K, and relaxed it. r²SCAN at 500 eV (PAW, Γ point, dipole correction) then relaxed it for up to 12 steps, towards 0.12 eV/Å. Atoms tagged 0 stayed where the potentials put them, and those tagged 2 moved as one body. The undoped stacks' and crystalline oxides' values were calculated beforehand in the DFT code, with the same PAW files. A threshold shift is the vacuum step of a blank, which is the same stack with a layer of HfO₂, less this stack's. The blank's layer has as many cations as this one. What HSE06 adds to the blank is taken from a blank with eight. No cell was tested for whether bonds still join the silica to the hafnia.", "check_against_measurements": "At this dose the method failed its check. With La, Al and Y, mean shifts from the blank were 0.165 V off, where predicting no shift gives 0.166, though the three came out in the measured order. From the stack with no layer, which wasn't the check's zero, they were 0.05 V off. The measured values were interpolated or scaled from other doses, and the other elements and quantities are unchecked at this one. No measured shift was compared for U.", "limits": "There is no silicon channel, gate metal or fixed charge, and the layer was put at the interface by hand. The potentials have no explicit long-range electrostatics. PET-MAD's energies favour large dipoles more than r²SCAN's do, so it probably exaggerates differences between layers. The slab's free faces can set its gap. The melt's height is fixed by an assumed volume for each oxide, which the added thickness mostly repeats.", "note": "This is one small glass. Its step scatters from glass to glass by 0.6 to 1.2 V, depending on the layer, so only the mean of many is a prediction. A state's shares are as the DFT code divides it among the atoms, and another division would give other shares.", "zero_of_the_shifts": "The blank only adds HfO₂ to HfO₂, which should shift nothing, yet its vacuum step lies 0.21 ± 0.05 V from that of the stack with no layer, for an unknown cause. So the zero of these shifts is unsure by about that much, and those from the blank were mostly more negative than the measured ones.", "threshold_shift_of_all_cells_V": {"mean": -0.295, "standard_error": 0.068, "cells": 122, "mean_from_the_stack_with_no_layer": -0.094}, "r2SCAN": {"vacuum_step_hafnia_less_silica_eV": -0.332, "slab_gap_eV": 1.327, "highest_filled_state_shares": {"Si": 0.0, "O": 0.95, "Hf": 0.05, "U": 0.0}, "lowest_empty_state_shares": {"Si": 0.0, "O": 0.13, "Hf": 0.01, "U": 0.86}, "threshold_shift_V": -1.213, "largest_force_left_eV_per_angstrom": 0.054, "dopants": {"U": {"effective_coordination_number": 4.18, "oxygen_bond_angstrom": 1.994, "share_of_its_oxygens_on_Si": 0.22, "share_of_its_oxygens_on_Hf": 0.61}}, "Si_O_Si_bridges": 45, "oxygens_on_one_Si": 6, "O_O_bonds": 0}, "structure_from_the_learned_potentials": {"cell_angstrom": [10.5, 10.5, 28.0], "elements": "Si O Si Si Si O O O O Si O O Si O O O O O Si O O Si O O Si Si O Si O Si O O O O Si O O Si O Si O O O Si Si O Si Si Si O Si O O O Si O O O O O O O O Si O O O O O Si O O O Hf Hf Hf Hf Hf Hf O Hf O Hf O O O O O Hf Hf O O O O Hf O O O Hf O O O O O Hf O O O O Hf Hf Hf Hf O O O O O O O O Hf O Hf O O O Hf O O O O Hf O O O O Hf O Hf O O Hf O U O O O O U O O O O U O O O O U", "tags": "1111011000111011111000110010011000100100011110010011110001100100001101111212212111112121222112222111121212112122121122111121122111221122222212221111111111111111", "positions_angstrom": [[9.273, 8.207, 11.588], [9.34, 3.159, 13.928], [6.389, 7.772, 11.596], [2.278, 7.242, 9.337], [8.864, 7.868, 6.195], [10.26, 2.001, 11.819], [1.448, 6.155, 10.264], [5.533, 2.681, 6.532], [7.373, 4.471, 5.892], [2.384, 2.802, 8.748], [2.674, 9.689, 12.465], [9.28, 3.882, 10.141], [5.209, 5.054, 11.785], [10.433, 10.126, 8.423], [4.461, 10.165, 10.306], [9.088, 1.384, 9.633], [9.069, 8.334, 9.983], [3.427, 1.874, 9.544], [7.909, 7.501, 9.223], [9.747, 3.645, 5.243], [7.304, 3.575, 8.336], [9.928, 2.061, 5.623], [6.337, 6.207, 12.054], [10.47, 9.19, 12.064], [4.35, 5.27, 8.652], [6.373, 3.944, 7.043], [2.683, 8.401, 10.352], [0.784, 9.171, 7.411], [3.167, 4.187, 8.533], [0.829, 6.152, 11.812], [0.756, 4.808, 12.679], [6.188, 0.344, 5.513], [8.029, 0.079, 7.359], [1.421, 7.861, 8.096], [10.096, 2.491, 10.305], [2.064, 2.247, 7.284], [4.922, 0.519, 7.866], [6.185, 1.994, 11.765], [10.311, 8.581, 6.274], [8.949, 4.845, 6.025], [3.718, 6.763, 8.731], [9.35, 3.57, 18.845], [5.645, 6.836, 15.265], [8.519, 4.528, 8.89], [4.737, 0.96, 9.429], [1.906, 10.106, 6.728], [2.13, 1.106, 6.151], [9.156, 1.838, 13.002], [5.07, 1.144, 6.366], [5.334, 5.141, 7.383], [3.708, 9.183, 11.299], [4.959, 8.421, 12.053], [5.998, 1.706, 10.167], [7.929, 5.908, 9.442], [7.746, 10.481, 5.753], [3.649, 1.097, 5.568], [9.071, 6.394, 5.52], [4.94, 5.035, 10.176], [5.803, 3.562, 12.16], [9.815, 1.931, 7.252], [0.899, 1.515, 5.152], [6.796, 1.669, 17.781], [9.45, 4.824, 7.582], [9.256, 0.728, 8.191], [8.181, 7.773, 7.68], [7.981, 8.925, 5.313], [4.074, 5.273, 12.938], [7.685, 1.757, 12.292], [8.751, 1.072, 5.036], [1.332, 8.834, 12.932], [6.516, 7.93, 9.963], [1.023, 2.767, 9.608], [10.015, 8.89, 17.695], [7.141, 9.153, 22.535], [3.746, 6.144, 14.884], [8.891, 6.569, 21.436], [5.388, 1.318, 21.434], [3.49, 5.337, 18.774], [5.388, 6.567, 21.437], [5.038, 4.293, 15.276], [5.476, 7.44, 17.411], [2.922, 0.472, 14.727], [6.955, 5.3, 15.365], [4.691, 3.823, 18.318], [1.887, 10.448, 22.905], [9.17, 6.548, 19.302], [0.144, 5.161, 20.957], [1.79, 6.275, 19.364], [0.14, 9.156, 22.536], [1.888, 6.568, 21.441], [0.136, 10.41, 20.952], [0.742, 0.573, 16.983], [5.135, 1.753, 15.058], [3.637, 10.405, 20.95], [0.14, 3.904, 22.538], [7.14, 2.431, 21.146], [1.887, 2.754, 22.961], [3.762, 6.254, 16.957], [8.818, 7.264, 17.485], [7.134, 6.144, 17.138], [4.478, 9.241, 17.309], [8.891, 8.005, 22.963], [1.849, 3.99, 18.206], [5.388, 10.446, 22.906], [7.176, 10.469, 18.81], [0.14, 7.686, 21.146], [1.648, 5.702, 15.082], [3.707, 1.429, 17.251], [8.887, 10.447, 22.91], [3.567, 10.458, 18.75], [8.89, 1.318, 21.435], [3.64, 9.154, 22.534], [8.714, 2.455, 17.422], [1.889, 8.008, 22.964], [7.366, 3.565, 16.34], [8.564, 0.456, 16.599], [7.141, 10.404, 20.95], [3.638, 7.68, 21.148], [3.484, 8.125, 14.72], [7.137, 8.61, 18.08], [10.109, 5.785, 16.968], [5.408, 2.791, 16.892], [0.139, 2.438, 21.143], [1.825, 2.328, 17.118], [10.417, 3.019, 16.36], [7.14, 7.68, 21.147], [8.886, 5.196, 22.907], [0.467, 10.187, 18.878], [2.682, 2.813, 12.485], [8.978, 0.854, 19.185], [5.389, 2.754, 22.96], [3.636, 5.153, 20.954], [0.127, 5.099, 18.822], [5.368, 0.564, 19.417], [7.137, 5.154, 20.952], [3.638, 2.431, 21.146], [5.387, 5.195, 22.91], [3.638, 3.902, 22.537], [8.891, 2.755, 22.963], [1.886, 1.32, 21.432], [5.071, 6.657, 19.19], [5.39, 8.005, 22.961], [7.14, 3.902, 22.535], [1.889, 5.197, 22.917], [9.863, 9.873, 15.627], [2.087, 9.148, 18.948], [5.054, 1.19, 12.599], [8.806, 8.226, 15.546], [9.789, 6.693, 11.813], [4.424, 9.937, 15.02], [1.683, 7.269, 12.661], [9.426, 0.553, 13.92], [0.911, 9.086, 14.476], [6.16, 9.532, 15.086], [0.084, 4.601, 14.76], [8.772, 5.57, 14.591], [7.766, 8.4, 12.229], [1.89, 1.249, 19.198], [2.41, 3.106, 15.308], [3.846, 2.606, 13.814]]}, "structure_after_r2SCAN": {"cell_angstrom": [10.5, 10.5, 28.0], "elements": "Si O Si Si Si O O O O Si O O Si O O O O O Si O O Si O O Si Si O Si O Si O O O O Si O O Si O Si O O O Si Si O Si Si Si O Si O O O Si O O O O O O O O Si O O O O O Si O O O Hf Hf Hf Hf Hf Hf O Hf O Hf O O O O O Hf Hf O O O O Hf O O O Hf O O O O O Hf O O O O Hf Hf Hf Hf O O O O O O O O Hf O Hf O O O Hf O O O O Hf O O O O Hf O Hf O O Hf O U O O O O U O O O O U O O O O U", "tags": "1111011000111011111000110010011000100100011110010011110001100100001101111212212111112121222112222111121212112122121122111121122111221122222212221111111111111111", "positions_angstrom": [[9.317, 8.269, 11.577], [9.424, 3.302, 13.922], [6.435, 7.812, 11.577], [2.303, 7.281, 9.326], [8.864, 7.868, 6.195], [10.326, 2.088, 11.806], [1.502, 6.209, 10.276], [5.533, 2.681, 6.532], [7.373, 4.471, 5.892], [2.384, 2.802, 8.748], [2.724, 9.814, 12.374], [9.278, 3.895, 10.13], [5.267, 5.108, 11.733], [10.433, 10.126, 8.423], [4.562, 10.19, 10.3], [9.098, 1.388, 9.637], [9.1, 8.35, 9.971], [3.43, 1.87, 9.542], [7.936, 7.513, 9.224], [9.747, 3.645, 5.243], [7.304, 3.575, 8.336], [9.928, 2.061, 5.623], [6.414, 6.235, 12.019], [10.506, 9.273, 12.036], [4.35, 5.27, 8.652], [6.373, 3.944, 7.043], [2.724, 8.476, 10.291], [0.784, 9.171, 7.411], [3.167, 4.187, 8.533], [0.903, 6.26, 11.815], [0.881, 4.92, 12.689], [6.188, 0.344, 5.513], [8.029, 0.079, 7.359], [1.421, 7.861, 8.096], [10.103, 2.513, 10.286], [2.064, 2.247, 7.284], [4.922, 0.519, 7.866], [6.24, 2.032, 11.748], [10.311, 8.581, 6.274], [8.949, 4.845, 6.025], [3.718, 6.763, 8.731], [9.581, 3.867, 18.765], [5.814, 6.985, 15.041], [8.514, 4.538, 8.885], [4.764, 0.992, 9.422], [1.906, 10.106, 6.728], [2.13, 1.106, 6.151], [9.214, 2.005, 12.984], [5.07, 1.144, 6.366], [5.334, 5.141, 7.383], [3.756, 9.225, 11.256], [4.984, 8.426, 12.017], [6.015, 1.763, 10.152], [7.94, 5.921, 9.446], [7.746, 10.481, 5.753], [3.649, 1.097, 5.568], [9.071, 6.394, 5.52], [4.997, 5.051, 10.14], [5.815, 3.603, 12.13], [9.815, 1.931, 7.252], [0.899, 1.515, 5.152], [7.017, 2.003, 17.81], [9.45, 4.824, 7.582], [9.256, 0.728, 8.191], [8.181, 7.773, 7.68], [7.981, 8.925, 5.313], [4.116, 5.352, 12.854], [7.759, 1.912, 12.245], [8.751, 1.072, 5.036], [1.393, 8.978, 12.886], [6.544, 7.962, 9.947], [1.019, 2.788, 9.58], [10.186, 9.127, 17.58], [7.396, 9.432, 22.374], [3.866, 6.426, 14.761], [9.146, 6.848, 21.275], [5.644, 1.596, 21.273], [3.74, 5.655, 18.631], [5.644, 6.845, 21.276], [5.178, 4.451, 15.165], [5.686, 7.735, 17.182], [3.132, 0.754, 14.588], [7.131, 5.48, 15.191], [4.921, 4.132, 18.197], [2.143, 10.726, 22.744], [9.414, 6.82, 19.139], [0.399, 5.439, 20.796], [2.025, 6.574, 19.194], [0.395, 9.434, 22.375], [2.144, 6.846, 21.28], [0.392, 10.688, 20.791], [0.881, 0.826, 16.854], [5.349, 1.954, 15.02], [3.893, 10.683, 20.789], [0.395, 4.182, 22.377], [7.396, 2.709, 20.985], [2.142, 3.032, 22.8], [3.949, 6.542, 16.79], [8.99, 7.476, 17.34], [7.315, 6.402, 16.925], [4.714, 9.566, 17.038], [9.146, 8.283, 22.802], [2.076, 4.267, 18.081], [5.644, 10.724, 22.746], [7.438, 10.699, 18.651], [0.396, 7.964, 20.985], [1.801, 5.89, 14.998], [3.909, 1.763, 17.176], [9.143, 10.725, 22.75], [3.822, 10.702, 18.568], [9.146, 1.596, 21.275], [3.895, 9.432, 22.373], [8.906, 2.719, 17.408], [2.145, 8.286, 22.804], [7.571, 3.82, 16.253], [8.651, 0.661, 16.551], [7.397, 10.682, 20.789], [3.894, 7.958, 20.988], [3.672, 8.366, 14.562], [7.345, 8.845, 17.89], [10.296, 5.994, 16.798], [5.639, 3.038, 16.828], [0.394, 2.716, 20.982], [2.028, 2.571, 17.082], [10.598, 3.255, 16.304], [7.396, 7.959, 20.986], [9.142, 5.474, 22.747], [0.705, 10.399, 18.765], [2.851, 2.868, 12.45], [9.233, 1.136, 19.04], [5.645, 3.032, 22.799], [3.891, 5.431, 20.793], [0.38, 5.379, 18.694], [5.617, 0.71, 19.246], [7.392, 5.433, 20.791], [3.894, 2.709, 20.986], [5.643, 5.474, 22.749], [3.894, 4.181, 22.377], [9.146, 3.033, 22.802], [2.142, 1.598, 21.271], [5.294, 6.992, 18.979], [5.645, 8.283, 22.8], [7.395, 4.18, 22.375], [2.145, 5.475, 22.756], [10.02, 10.125, 15.58], [2.336, 9.399, 18.745], [5.172, 1.203, 12.637], [9.009, 8.47, 15.421], [9.858, 6.769, 11.813], [4.656, 10.208, 14.731], [1.749, 7.404, 12.639], [9.453, 0.688, 13.866], [1.06, 9.317, 14.427], [6.325, 9.592, 14.782], [0.239, 4.763, 14.758], [8.973, 5.77, 14.456], [7.804, 8.453, 12.208], [2.096, 1.487, 19.033], [2.476, 3.346, 15.206], [3.997, 2.886, 13.808]]}, "run_times": ["melt and quench of 2 cells with the learned potential PET-MAD, 64 runs (160 atoms): 1,976 to 4,891 s each on 4 vCPUs (AMD EPYC, Intel Xeon).", "r²SCAN relaxation, 128 runs (160 atoms): 357 to 4,882 s each on 16 vCPUs (AMD EPYC, Intel Xeon).", "HSE06 single point, 4 runs (160 atoms): 571 to 777 s each on 16 vCPUs (AMD EPYC)."]}